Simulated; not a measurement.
{"formula": "TlCu4Se3", "space_group": "P4/mmm", "property": "plasma frequency and Fermi velocity", "method": {"name": "r²SCAN", "program": "Our DFT code and BoltzTraP2 26.3.1", "known_error": "In our tests on 28 metals, its plasma frequencies missed the measured ones by 13% in the median and were mostly too high, most of all in the magnets Fe and FeSn, at 1.7 and 2.6 times the measured."}, "notes": ["BoltzTraP2 interpolated the bands from 315 irreducible k-points. The sums over the Fermi surface are at 300 K, without spin–orbit coupling. The plasma frequency is Drude's, unscreened. All electrons are taken to have one mean free path λ, which isn't calculated. Correlations that make electrons heavier are left out."], "values": {"plasma_frequency_eV": 2.38, "rms_fermi_velocity_1e5_m_per_s": 3.42, "resistivity_times_mean_free_path_1e-16_ohm_m2": 31.8, "lowest_plasma_frequency_eV": 1.2, "highest_plasma_frequency_eV": 2.79, "resistivity_times_mean_free_path_along_best_axis_1e-16_ohm_m2": 23.2, "resistivity_times_mean_free_path_along_worst_axis_1e-16_ohm_m2": 121}, "structure": {"cell": {"a": 3.904, "c": 10.188}, "sites": [["Tl", "1a", 0, 0, 0], ["Cu", "4i", 0, 0.5, 0.3397], ["Se", "1b", 0, 0, 0.5], ["Se", "2h", 0.5, 0.5, 0.2002]], "relaxed_in": "r²SCAN", "starting_structure": "a calculated one from the Materials Project"}, "ground_state": {"method": "r²SCAN", "program": "our DFT code", "energy_above_hull_meV_per_atom": 18, "magnetic_order": "none"}, "repeats": [{"of": "a sum over the Fermi surface", "report": ["Fermi surface at 300 K, on the structure that our DFT code relaxed, by BoltzTraP2 on VASP's bands in r²SCAN without spin–orbit coupling.", "The plasma frequency is 2.79 eV in the ab plane and 1.20 along c, with a root mean square of 2.38. The root-mean-square velocity is 3.42 × 10⁵ m/s. On its own k-mesh and at 300 K, this sum has 0.36 states per eV and atom at the Fermi level.", "With one mean free path for all electrons, the resistivity times that path is 23.2 × 10⁻¹⁶ Ω m² in the ab plane and 121 along c, with a harmonic mean of 31.7.", "Each run chooses its own uniform k-mesh, which here has 3,468 points, so part of any difference from another run may be the mesh's."], "run_times": {"this_calculation": ["BoltzTraP2, band interpolation and Boltzmann transport, 3 runs (8 atoms, 5 bands): from 2 s (140 irreducible k-points) to 3 s (315 irreducible k-points) on 4 vCPUs (Intel Xeon), summing to 8 s."]}}], "notes_on_the_results": {"notes": ["The plasma frequency is 2.79 eV in the ab plane and 1.20 along c, with a root mean square of 2.38. On their own k-mesh, these sums have 0.36 states per eV and atom at the Fermi level.", "The resistivity times λ is 23.2 × 10⁻¹⁶ Ω m² in the ab plane and 121 along c, with a harmonic mean of 31.8."]}, "run_times": {"this_property": ["Our DFT code, r²SCAN single point with band energies, 2 runs (8 atoms, 294 k-points): 23 s (bands at 56 k-points) and 34 s (bands at 140 k-points) on 4 vCPUs (AMD EPYC).", "Our DFT code, r²SCAN single point with band energies, 3 runs (8 atoms, 294 k-points): from 12 s to 14 s (both of those: bands at 320 k-points) on 16 vCPUs (AMD EPYC), summing to 39 s.", "BoltzTraP2, band interpolation and Boltzmann transport, 3 runs (8 atoms, 5 bands): from 2 s (56 irreducible k-points) to 3 s (315 irreducible k-points) on 4 vCPUs (Intel Xeon), summing to 7 s.", "Together these used 15 vCPU-minutes."]}}